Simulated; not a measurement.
{"formula": "MgTiO3", "space_group": "R-3", "property": "the elastic constants, and the bulk, shear and Young's moduli", "method": {"name": "small strains, starting from the crystal as relaxed in MS2", "program": "VASP 6.6.1", "run_in": "MS2", "as_run": ["VASP strained the relaxed crystal, in MS2."], "in_general": "The cell is strained slightly along each independent direction, its atoms are relaxed, and the elastic constants are read from the stresses, in the ground state's own method and magnetic order. The moduli are Hill's means for a dense polycrystal at 0 K. They say how a perfect crystal gives at first, and nothing of when it yields or breaks. Our DFT code, VASP or ABINIT gives the forces and stresses, and our own scripts fit the constants to them. Outside our DFT code they also relax the atoms, and they correct VASP's stress for its cutoff."}, "notes": ["VASP strained the relaxed crystal, in MS2."], "values": {"bulk_modulus_in_GPa": 180, "shear_modulus_in_GPa": 95, "Young's_modulus_in_GPa": 242}, "structure": {"cell": {"a": 5.051, "c": 13.846}, "sites": [["Mg", "6c", 0, 0, 0.1452], ["Ti", "6c", 0, 0, 0.3558], ["O", "18f", 0.0185, 0.3721, 0.9199]], "relaxed_in": "MS2", "starting_structure": "a measured one from the Crystallography Open Database"}, "notes_on_the_results": {"notes": ["Elastic constants in GPa (atoms relaxed under strains of about 1%, x along a and y in the plane of a and b): C₁₁ = 345, C₁₂ = 145, C₁₃ = 93.4, C₃₃ = 282, C₄₄ = 85.2, C₁₄ = 15.2, C₁₅ = 5.3.", "A polycrystal, by Hill's mean: bulk modulus 180 GPa, shear modulus 94.7 GPa, Young's modulus 242 GPa, Poisson's ratio 0.28."]}, "run_times": {"this_calculation": ["The learned potential PET-OMat, finite-difference Hessian to precondition DFT's relaxation, 4 runs (10 atoms): 14 to 17 s each on 4 vCPUs (Intel Xeon), summing to 63 s.", "VASP, MS2 relaxation in a fixed cell for the elastic constants, 4 runs (10 atoms, 6×6×6 k-mesh): from 4.1 min (3 steps) to 5.8 min (4 steps) on 16 vCPUs, summing to 20 min.", "Together these used 5.3 vCPU-hours."]}}